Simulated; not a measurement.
{"formula": "FeCo3", "space_group": "P4/mmm", "property": "thermal expansion", "method": {"name": "the quasi-harmonic approximation to first order (Grüneisen's relation), by finite displacements in r²SCAN", "program": "The DFT code for the forces and stresses, with our own scripts for the phonons and their sums", "known_error": "In our test of r²SCAN on 24 metals, mostly elements, the mean coefficient near 300 K was typically 10% from the measured one, and nine in ten were within 27%, while along an axis r²SCAN and PBEsol differed by up to 7 × 10⁻⁶/K in seven metals, and by 17 in a layered one."}, "notes": ["The phonons are frozen waves at 6 special wavevectors, in supercells of up to 32 atoms, with the crystal pulled and pushed by up to 0.8%.", "The modes and the stiffness are kept as at 0 K, so above 300 K a real crystal's coefficient usually rises further than these do.", "The full quasi-harmonic approximation, which lets the crystal soften as it swells and here, as a simplification, takes each frequency as a straight line in the strain, is no surer than the first order.", "The listed modes are at the volume of 0 K, and their Grüneisen parameters are for pressure from all sides. A single mode's is less sure than a group's, above all at a low frequency.", "In a metal the axes are much less sure than their mean.", "Left out are defects, melting and other changes of phase, and any anharmonicity beyond the modes' shift with strain.", "The spins are held in their order of 0 K at every temperature, so the change of volume as that order is lost, as in Invar, is left out too, as is their heat capacity.", "In our test the first-order coefficient in plain r²SCAN was 15% too low for Ti, and 11% for Cu.", "Heat's excitation of an ion's low-lying d or f levels isn't calculated, so where such levels are unequally filled the axes can be far off.", "In our test of r²SCAN on magnetic metals, the mean coefficient was 1% too high for Fe, 18% too high for Co, 19% too low for Ni (against values from memory), and 2.4 times the measured one for Cr, which is near its Néel point.", "A mean coefficient is over the directions, and at one temperature unless a range is named. The bulk moduli are Reuss's bound. Those at 0 and 300 K are the static lattice's at those temperatures' volumes, so they have only the softening that comes from swelling. The modes are grouped by frequency, and their Grüneisen parameters are weighted by heat capacity. Those, the thermal pressures and any compliances are at the volume of 0 K with zero-point motion, and the mean coefficient is the thermal pressure over three times the modulus there.", "Wavevectors q are in the reciprocal axes of the conventional cell.", "The remaining notes are on the crystal's structure and ground state.", "r²SCAN puts the magnetic metals Cr, Fe and Co too low in energy beside many of their compounds, so one that has been made can seem unstable, most of all where that element is among its competing phases.", "r²SCAN can give a metal moments that are too large, or that the real one lacks, and can choose the wrong order."], "values": {"mean_linear_expansion_at_300_K_1e-6_per_K": 8.2, "expansion_by_axis_at_300_K_1e-6_per_K": {"a": 8.9, "b": 8.9, "c": 6.8}, "thermal_pressure_by_axis_at_300_K_MPa_per_K": {"a": 5.0, "b": 5.0, "c": 4.7}, "compliances_at_0_K_per_TPa": {"S11 + S12": 3.55, "S13": -1.9, "S33": 5.51}, "mean_linear_expansion_by_temperature_1e-6_per_K": {"100 K": 4.0, "200 K": 7.2, "300 K": 8.2, "400 K": 8.6, "500 K": 8.8, "700 K": 9.0, "1000 K": 9.2, "1300 K": 9.2}, "mean_linear_expansion_from_300_to_1000_K_1e-6_per_K": 8.9, "fully_quasi_harmonic_expansion_at_300_K_1e-6_per_K": 8.6, "mean_gruneisen_parameter_at_300_K": 1.44, "mean_frequency_by_third_of_the_modes_cm-1": {"lowest": 155, "middle": 218, "highest": 277}, "gruneisen_parameter_by_third_of_the_modes": {"lowest": 0.9, "middle": 1.6, "highest": 1.9}, "part_of_mean_expansion_by_third_of_the_modes_1e-6_per_K": {"lowest": 1.8, "middle": 3.0, "highest": 3.4}, "thermal_pressure_at_300_K_MPa_per_K": 4.9, "zero_point_swelling_percent_of_volume": 0.45, "volume_at_300_K_Å3_per_atom": 11.28, "density_at_300_K_g_per_cm3": 8.56, "static_bulk_modulus_GPa": 203, "bulk_modulus_at_0_K_GPa": 199, "bulk_modulus_at_300_K_GPa": 195, "heat_capacity_at_constant_pressure_at_300_K_J_per_K_mol_atoms": 23.4, "specific_heat_at_300_K_J_per_g_K": 0.403, "electrons_part_of_heat_capacity_J_per_K_mol_atoms": 0.5, "calculated_wavevectors": [{"at": "Z", "percent_of_zone": 6.2, "modes_as_cm-1_and_gruneisen_parameter": [[61, 1.4], [61, 1.4], [61, 1.4], [61, 1.4], [83, 1.6], [85, 1.8], [168, 1.5], [168, 1.5], [171, 1.47], [171, 1.47], [223, 1.6], [224, 1.61], [225, 1.77], [225, 1.77], [228, 1.88], [228, 1.88], [237, 1.9], [246, 1.74], [246, 1.74], [261, 1.85], [265, 1.69], [265, 1.69], [288, 1.56], [305, 1.49]]}, {"at": "q = (1/4, 0, 1/2)", "percent_of_zone": 25.0, "modes_as_cm-1_and_gruneisen_parameter": [[95, 0.2], [105, 0.9], [128, 1.4], [128, 1.5], [140, 0.5], [142, 0.6], [173, 1.57], [177, 1.55], [190, 1.77], [193, 1.76], [209, 1.07], [210, 1.03], [215, 1.66], [220, 1.69], [234, 1.81], [239, 1.83], [248, 1.59], [255, 1.64], [264, 1.9], [266, 1.97], [271, 1.81], [291, 2.01], [292, 1.54], [296, 1.88]]}, {"at": "R", "percent_of_zone": 12.5, "modes_as_cm-1_and_gruneisen_parameter": [[147, -0.2], [151, -0.2], [175, 0.7], [176, 0.63], [190, 1.65], [191, 1.64], [193, 1.06], [195, 1.6], [197, 1.6], [198, 1.38], [200, 1.56], [203, 1.4], [207, 1.32], [207, 1.54], [213, 1.52], [214, 1.52], [262, 1.74], [268, 1.81], [268, 1.75], [282, 1.92], [295, 2.09], [303, 2.04], [305, 1.8], [310, 2.03]]}, {"at": "q = (1/4, 1/4, 1/2)", "percent_of_zone": 25.0, "modes_as_cm-1_and_gruneisen_parameter": [[110, -0.1], [132, 0.9], [142, 0.7], [143, 0.8], [159, 0.8], [162, 1.1], [182, 0.85], [190, 1.44], [191, 0.81], [193, 1.46], [220, 1.03], [226, 1.62], [236, 1.87], [240, 1.86], [240, 1.95], [249, 2.05], [250, 1.92], [259, 1.55], [268, 2.02], [272, 1.86], [273, 1.97], [282, 1.99], [284, 1.94], [284, 1.92]]}, {"at": "q = (1/2, 1/4, 1/2)", "percent_of_zone": 25.0, "modes_as_cm-1_and_gruneisen_parameter": [[145, 0.1], [160, 0.4], [165, 0.6], [176, 1.02], [182, 0.86], [194, 1.47], [195, 1.19], [197, 1.23], [208, 1.58], [209, 1.47], [209, 1.78], [214, 1.7], [221, 1.66], [228, 1.64], [234, 1.66], [234, 1.59], [273, 2.01], [275, 2.0], [277, 2.03], [279, 2.07], [285, 2.03], [291, 1.94], [295, 2.04], [299, 1.9]]}, {"at": "A", "percent_of_zone": 6.2, "modes_as_cm-1_and_gruneisen_parameter": [[148, 0.1], [148, 0.1], [182, 0.92], [182, 0.92], [195, 1.78], [197, 1.64], [207, 1.7], [211, 1.62], [214, 1.53], [214, 1.53], [220, 1.5], [220, 1.5], [234, 1.77], [234, 1.83], [242, 1.82], [250, 1.78], [263, 1.93], [263, 1.93], [272, 2.0], [272, 2.0], [291, 2.1], [291, 2.1], [307, 2.06], [307, 2.06]]}]}, "structure": {"cell": {"a": 2.817, "c": 11.271}, "sites": [["Fe", "2g", 0, 0, 0.1269], ["Co", "1c", 0.5, 0.5, 0], ["Co", "1d", 0.5, 0.5, 0.5], ["Co", "2g", 0, 0, 0.3781], ["Co", "2h", 0.5, 0.5, 0.2515]], "relaxed_in": "r²SCAN", "starting_structure": "a calculated one from the Alexandria database"}, "ground_state": {"method": "r²SCAN", "program": "dft", "energy_above_hull_meV_per_atom": 1, "magnetic_order": "ferromagnetic"}, "notes_on_the_results": {"notes": ["As a check, a set that samples the zone more coarsely (2 special wavevectors, in supercells of up to 32 atoms) gives a mean coefficient of 8.3 × 10⁻⁶/K and a mean Grüneisen parameter of 1.44, both at 300 K. Along an axis the two sets' coefficients differ by up to 0.5 × 10⁻⁶/K. Both sets were chosen from the lattice alone, since none of the learned potentials could guide the choice.", "In the coarser set of wavevectors, the Grüneisen parameters of the groups of modes differ by up to 0.04, and their mean frequencies by up to 1%.", "Modes with a negative Grüneisen parameter cancel under 1% of what the rest adds to the mean coefficient. In the coarser set that share is 0%.", "In DFT the crystal has no imaginary mode at the wavevectors that were calculated for these numbers, at the volume that it has at rest. The electrons are smeared by 0.25 eV, which can hide an instability that comes from states near the Fermi level. But in the learned potential PET-OMat, which relaxes the structure in place of DFT, the crystal has an imaginary mode of 99i cm⁻¹ at rest or under a slight strain. None of the distortions that DFT tried, which a separate search in learned potentials chose and which were frozen in with nothing relaxed, lowers its energy by as much as 0.3 meV per atom. If it has a very soft mode after all, so few wavevectors miss what that adds.", "A separate calculation of its harmonic spectrum, by frozen waves, found no imaginary mode at its own wavevectors."]}, "run_times": {"this_property": ["The learned potential PET-OMat, relaxation, and quasi-harmonic phonons in supercells (8-atom unit cell): 1.7 min on 4 vCPUs (AMD EPYC).", "The learned potential PET-OMat, search for soft phonons and shears in small supercells, with nothing relaxed (8-atom unit cell, 11 irreducible q-points): 28 s on 4 vCPUs (AMD EPYC).", "The learned potential PET-MAD, search for soft phonons and shears in small supercells, with nothing relaxed (8-atom unit cell, 11 irreducible q-points): 39 s on 4 vCPUs (AMD EPYC).", "r²SCAN single point, 132 runs (spin-polarised): from 24 s (16 atoms, 546 k-points) to 10 min (32 atoms, 96 k-points) on 16 vCPUs, summing to 7.0 h.", "r²SCAN single point, 16 runs (8 atoms, 972 k-points, spin-polarised): 34 to 72 s each on 4 vCPUs (Intel Xeon), summing to 16 min.", "Together these used 113 vCPU-hours."]}}